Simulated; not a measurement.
{"formula": "Al8SbAs7", "space_group": "F-43m", "property": "point defect", "of": {"defect": "As on Sb's site"}, "method": {"name": "DD-RSH-CAM supercell at one k-point, with the atoms relaxed from where r²SCAN left them after a search in PBEsol, and corrected for its size, with r²SCAN's changes of energy in a larger supercell of 128 atoms", "program": "VASP 6.6.1, with our DFT code for the band gap and the permittivities, and pydefect 0.10.1 for the correction", "known_error": "This sort of defect wasn't checked systematically, but donors' levels deeper than 0.1 eV were 0.4 eV from measured ones on average, and anion vacancies' 0.2 eV; those tests had no larger supercell and no relaxation in the hybrid."}, "notes": ["An electron that might trap itself beside it wasn't sought. Only the nearest neighbours are listed, so longer bonds may be left out.", "The remaining notes are on the crystal's structure and ground state.", "The gap in r²SCAN is typically 20 to 30% too narrow, by our tests.", "With spin–orbit coupling a gap in r²SCAN is usually too narrow, so it needn't be nearer the real one than the gap without."], "structure": {"cell": {"a": 11.485}, "sites": [["Al", "16e", 0.13, 0.13, 0.13], ["Al", "16e", 0.6246, 0.6246, 0.6246], ["Sb", "4a", 0, 0, 0], ["As", "4b", 0.5, 0.5, 0.5], ["As", "24g", 0.5004, 0.25, 0.25]], "relaxed_in": "r²SCAN", "starting_structure": "an ordered model of a disordered alloy, made by putting other elements into a structure from the Materials Project or the Crystallography Open Database and relaxing it with the learned potential PET-OMat"}, "values": {"host_band_gap_eV": 1.85, "stable_charges": [0], "transition_levels": []}, "ground_state": {"method": "r²SCAN", "program": "our DFT code", "energy_above_hull_meV_per_atom": 20, "magnetic_order": "none"}, "notes_on_the_results": {"notes": ["Charges from +2 to −2 were calculated, in a supercell of 64 atoms whose images lie 11.5 Å apart. There, at one mean-value k-point, away from Γ, VASP relaxed 13 defect structures with PBEsol, and then, with r²SCAN, the best at each charge that the defect held. A relaxation stops, often at its first step in the second functional, once it is predicted to gain under 4 meV more in the first or 8 meV in the second, and that gain is counted. One that runs out of steps may have up to 50 meV left. The size correction (after Kumagai and Oba) uses a static permittivity of 10.5.", "VASP then relaxed the perfect cell and one of the defect's structures in DD-RSH-CAM, on the same lattice. The perfect cell's atoms moved by up to 0.01 Å, which gained 0.02 eV, and the defect's structures were given the same moves beforehand. The valence-band top is the perfect cell's highest level, moved by r²SCAN's step from its k-point to the true top. The gap of 1.85 eV is DD-RSH-CAM's by our DFT code on r²SCAN's structure, plus the 0.07 eV by which relaxing widened it at the cell's k-point. These values leave out spin–orbit coupling, which narrows the ground state's gap by 0.12 eV. DD-RSH-CAM's share of exact exchange falls from 100% at short range to 12% at long range, which is the inverse of the crystal's electronic permittivity, and is half way between at 0.4 Å.", "With r²SCAN, VASP also relaxed the states that are stable or nearly so in a larger supercell, of 128 atoms whose images lie 16.2 Å apart, and corrected them likewise. That changed their energies by 0.00 eV at 0. DD-RSH-CAM wasn't run in that cell, and its energies at those charges are given the same changes.", "The defect is neutral at every Fermi level, with no level found in the gap. No positive state was found to be stable in the gap. No negative state was found to be stable in the gap.", "Counting from the valence-band top, the study from r²SCAN's energies, in HSE06's gap of 1.7 eV, has no level in the gap.", "At a charge of 0, it has 4 Al at 2.45 Å, where Sb had 4 Al at 2.57 Å.", "The defect's own relaxation in DD-RSH-CAM gained 0.00 eV at 0."]}, "run_times": {"this_property": ["Our DFT code, r²SCAN DFPT permittivity and Born charges with their ground state (16 atoms, 4×4×4 k-mesh, 4×4×4 k-mesh for the density and further k-points of its own for the field's response): 18 s on 16 vCPUs (AMD EPYC).", "Our DFT code, RPA@r²SCAN dielectric matrix at one q-point with its ground state (16 atoms, 1 k-point, 1,580 empty bands, 150 eV screening cutoff): 25 s on 16 vCPUs (AMD EPYC).", "Our DFT code, DD-RSH-CAM single point (16 atoms, 4×4×4 k-mesh): 67 s on 16 vCPUs (AMD EPYC).", "Our DFT code, r²SCAN single point (16 atoms, 3×3×3 k-mesh): 7 s on 4 vCPUs (AMD EPYC).", "Our DFT code, HSE06 single point (16 atoms, 4×4×4 k-mesh): 30 s on 16 vCPUs (AMD EPYC).", "Our DFT code, r²SCAN single point with band energies (16 atoms, 4×4×4 k-mesh, bands at 4 k-points): 11 s on 4 vCPUs (AMD EPYC).", "Our DFT code, r²SCAN DFPT Γ-point phonons, permittivity and Born charges with their ground state (16 atoms, 4×4×4 k-mesh, 4×4×4 k-mesh for the density and further k-points of its own for the field's response): 36 s on 16 vCPUs (AMD EPYC).", "pydefect, finite-size charge corrections, 12 runs: 2 to 3 s each on 4 vCPUs, summing to 26 s.", "Its runs, timed or not, include those on the perfect crystal, and the semilocal search for the defect's structures."]}}